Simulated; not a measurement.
{"material": "amorphous Mo₅₂Ta₂₆Si₂₂", "nominal_atomic_percent": {"Mo": 52.0, "Si": 22.0, "Ta": 26.0}, "how_its_cells_were_made": "The learned potential PET-MAD-S 1.6 cooled 6 melts of about 100 atoms (starting temperature 2700 to 3100 K) at 30 to 34 K/ps, with its pressure corrected to DFT's, to 45% of their starting temperature, and then to 300 K in a few ps. VASP, in r²SCAN at one k-point, without spin, then relaxed each glass's atoms and volume at 0 K. So fast a quench leaves more disorder than a real glass has, and the composition may really crystallise or unmix.", "cell": "Number 4 of 6. One cell's values scatter about the glass's.", "atoms_in_the_cell": {"Mo": 52, "Si": 22, "Ta": 26}, "structure": {"method": "A learned potential's quench, relaxed in r²SCAN by VASP.", "cubic_cell_side_angstrom": 11.685, "positions_angstrom": {"Mo": [[5.32, 0.69, 7.95], [5.89, 10.7, 11.03], [10.08, 4.08, 8.06], [1.25, 4.2, 8.71], [2.67, 2.05, 4.84], [3.49, 0.08, 2.96], [3.57, 0.39, 10.09], [10.09, 4.06, 5.55], [5.18, 2.91, 6.25], [3.76, 6.5, 5.59], [2.84, 5.7, 10.58], [3.43, 9.92, 8.5], [6.78, 10.42, 6.61], [8.69, 5.77, 4.2], [5.17, 6.16, 1.17], [0.47, 0.85, 3.19], [10.88, 10.48, 1.34], [1.37, 7.49, 9.08], [8.15, 0.46, 0.01], [5.28, 5.81, 9.98], [3.04, 7.76, 1.47], [1.03, 10.53, 7.91], [3.02, 9.08, 3.99], [5.06, 2.82, 3.08], [6.14, 0.2, 2.43], [2.66, 2.56, 2.17], [7.88, 11.6, 4.57], [1.7, 0.57, 0.61], [3.19, 10.9, 5.87], [0.16, 2.94, 1.36], [9.27, 1.08, 2.4], [11.57, 5.22, 11.01], [6.86, 3.45, 8.62], [6.71, 7.31, 6.23], [10.43, 11.14, 9.99], [11.06, 1.41, 7.96], [11.08, 6.91, 4.58], [9.84, 8.18, 2.54], [0.6, 8.05, 2.19], [5.28, 0.77, 5.15], [2.04, 2.94, 11.02], [8.63, 6.25, 0.5], [10.46, 6.55, 9.01], [4.66, 1.58, 0.48], [7.65, 4.51, 6.42], [5.3, 9.13, 1.67], [9.43, 3.26, 0.53], [10.35, 1.49, 4.88], [3.83, 8.39, 10.82], [2.93, 4.25, 6.6], [11.06, 8.31, 6.76], [3.89, 7.1, 8.24]], "Si": [[9.03, 4.69, 10.24], [3.33, 4.43, 3.98], [7.12, 2.23, 1.56], [6.17, 1.44, 10.16], [9.28, 6.49, 6.62], [9.92, 10.71, 3.64], [4.12, 4.02, 0.37], [11.31, 2.86, 10.25], [1.8, 6.57, 3.94], [1.58, 10.29, 2.17], [8.32, 9.8, 10.74], [10.68, 0.99, 0.26], [0.62, 2.98, 6.44], [0.84, 0.44, 5.88], [5.38, 5.22, 7.37], [9.87, 3.45, 3.12], [4.67, 7.31, 3.39], [4.64, 8.82, 6.44], [1.15, 7.25, 11.6], [3.65, 10.65, 0.57], [1.05, 0.71, 9.76], [11.11, 9.03, 9.11]], "Ta": [[7.5, 2.69, 4.26], [0.36, 9.87, 4.62], [7.59, 6.2, 8.77], [8.08, 1.67, 6.78], [6.67, 3.85, 11.32], [2.63, 1.46, 7.59], [1.38, 9.84, 10.87], [10.33, 8.17, 11.42], [4.22, 3.24, 9.35], [7.92, 10.03, 1.84], [7.49, 4.66, 2.17], [2.01, 8.31, 6.45], [0.73, 3.97, 3.97], [8.92, 2.11, 9.75], [9.95, 10.92, 6.65], [7.83, 11.46, 8.79], [5.75, 9.79, 4.22], [0.58, 5.72, 6.67], [10.73, 5.61, 1.89], [7.15, 7.47, 2.92], [8.64, 8.7, 8.11], [1.97, 5.19, 1.5], [8.7, 8.81, 5.03], [5.97, 8.97, 8.87], [5.8, 5.21, 4.45], [6.73, 7.85, 11.41]]}}, "density": {"method": "The volume that VASP's r²SCAN gave after the learned potential's quench.", "known_error": "Against 31 measured amorphous metals it was 3% high on average, and its root-mean-square error in a change was 9%.", "g_per_cm3": 10.7}, "resistivity": {"method": "Calculated by the Kubo–Greenwood formula, in r²SCAN without spin, by our plane-wave PAW DFT code, at 500 eV on a shifted 3×3×3 mesh. The formula's delta function is broadened to a half-width of 0.1 eV at 1/e of its height. The conductivity is averaged over the axes. The structure is VASP's relaxed one, with no thermal motion, so the temperature enters only by the Fermi function. Spin–orbit coupling, localisation beyond the cell, and a real sample's impurities, voids and surfaces are left out.", "known_error": "It narrowly missed our bar on 93 measured amorphous metals with under 40% of Mn, Fe and Co. It was about 10% low on average, and the root-mean-square error of the logarithm was 26% (32% among films), against 53% for one constant. By a split made afterwards, the 71 that are based on transition metals give 21% against 28%, with 83% of clearly different pairs in the right order, where our bar is 85%. All ten that measure over 300 µΩ cm came out at 0.4 to 0.7 of that. Only one of the 93 held nitrogen, and none was a boride or phosphide of an early transition metal.", "at_300_k_microohm_cm": 166.0, "at_other_broadenings_microohm_cm": {"0.05 eV": 166.0, "0.2 eV": 158.0, "0.4 eV": 151.0}, "notes_on_the_results": {"cautions": ["Among the checked alloys that were calculated at 100 to 200 µΩ cm, one constant did as well as this method (22%), so a small difference from another such alloy may not be real."]}}, "density_of_states": {"method": "Our sums over the same levels, in r²SCAN without spin, by our plane-wave PAW DFT code, each broadened by exp(−x²/s²) with s = 0.15 eV, and counting both spins.", "known_error": "It wasn't checked against measurements. A measured Sommerfeld coefficient is larger than the bare one, by the electrons' coupling to vibrations and spins.", "at_the_fermi_level_per_ev_and_atom": 0.61}, "run_times": ["r²SCAN ground state and Kubo–Greenwood sums in our DFT code (100 atoms): 247 s on 16 vCPUs (AMD EPYC)."]}